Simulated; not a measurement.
{"formula": "CrMn6Ge6", "space_group": "P6/mmm", "property": "plasma frequency and Fermi velocity", "method": {"name": "r²SCAN", "program": "The DFT code and BoltzTraP2 26.3.1", "known_error": "In our tests on 28 metals, its plasma frequencies missed the measured ones by 13% in the median and were mostly too high, most of all in the magnets Fe and FeSn, at 1.7 and 2.6 times the measured."}, "notes": ["BoltzTraP2 interpolated the bands from 630 irreducible k-points. The sums over the Fermi surface are at 300 K, without spin–orbit coupling. The plasma frequency is Drude's, unscreened. All electrons are taken to have one mean free path λ, which isn't calculated. Correlations that make electrons heavier are left out.", "These are the figures of the magnetic order that is given, and can change much with that order.", "The remaining notes are on the crystal's structure and ground state.", "r²SCAN puts the magnetic metals Cr, Fe and Co too low in energy beside many of their compounds, so one that has been made can seem unstable, most of all where that element is among its competing phases.", "r²SCAN can give a metal moments that are too large, or that the real one lacks, and can choose the wrong order."], "structure": {"cell": {"a": 5.096, "c": 8.136}, "sites": [["Cr", "1a", 0, 0, 0], ["Mn", "6i", 0.5, 0, 0.2501], ["Ge", "2c", "1/3", "2/3", 0], ["Ge", "2d", "1/3", "2/3", 0.5], ["Ge", "2e", 0, 0, 0.3283]], "relaxed_in": "r²SCAN", "starting_structure": "a calculated one, made by putting other elements into a structure from the Materials Project or the Crystallography Open Database and relaxing it with the learned potential PET-OMat"}, "values": {"plasma_frequency_eV": 3.1, "rms_fermi_velocity_1e5_m_per_s": 4.06, "resistivity_times_mean_free_path_1e-16_ohm_m2": 24.0, "lowest_plasma_frequency_eV": 2.64, "highest_plasma_frequency_eV": 3.85, "resistivity_times_mean_free_path_along_best_axis_1e-16_ohm_m2": 20.4, "resistivity_times_mean_free_path_along_worst_axis_1e-16_ohm_m2": 26.4, "spin_polarisation_of_current_percent": 21}, "ground_state": {"method": "r²SCAN", "program": "dft", "energy_above_hull_meV_per_atom": 56, "magnetic_order": "ferrimagnetic"}, "notes_on_the_results": {"notes": ["The plasma frequency is 2.64 eV in the ab plane and 3.85 along c, with a root mean square of 3.10.", "The resistivity times λ is 26.4 × 10⁻¹⁶ Ω m² in the ab plane and 20.4 along c, with a harmonic mean of 24.0.", "The mean plasma frequency is 2.41 eV for the majority spin and 1.94 eV for the minority spin, which add in squares. In these sums the two spins have 0.09 and 0.22 states per eV and atom, with root-mean-square velocities of 5.77 and 3.04 × 10⁵ m/s. With one relaxation time, the current's spin polarisation is 21%, in favour of the majority spin."]}, "run_times": {"this_property": ["r²SCAN single point with band energies, 8 runs (13 atoms, 600 k-points, spin-polarised): from 17 s (bands at 48 k-points) to 54 s (bands at 320 k-points) on 16 vCPUs (AMD EPYC), summing to 5.0 min.", "BoltzTraP2, band interpolation and Boltzmann transport, 4 runs (13 atoms, 12 bands): from 5 s (48 irreducible k-points) to 11 s (630 irreducible k-points) on 4 vCPUs (AMD EPYC), summing to 28 s.", "Together these used 82 vCPU-minutes."]}}